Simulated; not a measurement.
{"series": "Capture at the (+1/0) level of Bi_Ge in germanium, alone and with a neighbouring defect", "what_changes": "the neighbour", "about": "These values are gathered from the members' own records, and the series may have further members that aren't given here. A pair of members is compared in the methods that have both. The methods disagree on it if two put it in opposite orders, each by more than any stated margin, and it's otherwise too close to tell if one is within that margin. Signs are counted likewise. A percentage is null where the mean size is within the margin. Agreement between methods doesn't show that they're right.", "quantities": [{"quantity": "the level above the valence band, in eV", "methods_and_checks": ["DFT, in supercells of 120 to 224 sites, with the screened hybrid HSE06, r²SCAN with 1/ε∞ of exact exchange (DD-r²SCAN), the middle-range hybrid HISS and plain r²SCAN. Each has its own band edges and its own curves, along the line between the two charges' minima. A small v is a vacancy. HSE06's levels passed their lab check, missing 55 measured ones, mostly in Si, Ge and GaN, by 0.13 eV on average (10% of the gap), while HISS's and r²SCAN's failed it. HSE06's differences within a host missed by 0.14 eV, nearly their own mean size, its only three in oxides were about 0.4 eV too shallow, and no gate oxide or silicon nitride was checked."], "members": [{"member": "Bi_Ge–C_Ge", "HSE06": 0.46, "DD-r²SCAN": 0.34, "HISS": 0.58, "r²SCAN": 0.21}, {"member": "Bi_Ge–P_Ge", "note": "+1 is never the stable charge. Its own record has further notes. In Bi_Ge–P_Ge(0), P has left its site.", "HSE06": 0.18, "HISS": 0.41, "r²SCAN": 0.08}, {"member": "Bi_Ge–S_Ge", "note": "0 is never the stable charge. Its own record has further notes. In Bi_Ge–S_Ge(+1), S has left its site. In Bi_Ge–S_Ge(0), S has left its site.", "HSE06": 0.71, "HISS": 0.91}, {"member": "As_Ge–Bi_Ge", "note": "+1 is never the stable charge. Its own record has further notes. In As_Ge–Bi_Ge(0), As has left its site.", "HISS": 0.41, "r²SCAN": 0.07}]}, {"quantity": "the mean of the two charges' relaxation energies, in eV", "methods_and_checks": ["DFT, in supercells of 120 to 224 sites, with the screened hybrid HSE06, r²SCAN with 1/ε∞ of exact exchange (DD-r²SCAN), the middle-range hybrid HISS and plain r²SCAN. Each has its own band edges and its own curves, along the line between the two charges' minima. A small v is a vacancy. These missed their lab check: 20 in HSE06, mostly in GaN, were too large by 0.17 eV on average (53% of their mean), as an offset and not a factor, though changes within a host were good to 28%."], "members": [{"member": "Bi_Ge–C_Ge", "note": "HSE06's, DD-r²SCAN's, HISS's and r²SCAN's rest on an extended curve."}, {"member": "Bi_Ge–P_Ge", "note": "+1 is never the stable charge. Its own record has further notes. In Bi_Ge–P_Ge(0), P has left its site. HSE06's, DD-r²SCAN's and r²SCAN's rest on an extended curve."}, {"member": "Bi_Ge–S_Ge", "note": "0 is never the stable charge. Its own record has further notes. In Bi_Ge–S_Ge(+1), S has left its site. In Bi_Ge–S_Ge(0), S has left its site. HSE06's, DD-r²SCAN's and HISS's rest on an extended curve."}, {"member": "As_Ge–Bi_Ge", "note": "+1 is never the stable charge. Its own record has further notes. In As_Ge–Bi_Ge(0), As has left its site. HSE06's, DD-r²SCAN's, HISS's and r²SCAN's rest on an extended curve."}]}, {"quantity": "the classical barrier to capturing an electron, in eV, where the level is in the gap and the curves give one under 2.5", "methods_and_checks": ["DFT, in supercells of 120 to 224 sites, with the screened hybrid HSE06, r²SCAN with 1/ε∞ of exact exchange (DD-r²SCAN), the middle-range hybrid HISS and plain r²SCAN. Each has its own band edges and its own curves, along the line between the two charges' minima. A small v is a vacancy. These missed their lab check: half of 16 in HSE06 were 0.12 to 2.3 eV where the measured activation energy is under 0.09, so a high one doesn't show that the real capture is slow."], "members": [{"member": "Bi_Ge–C_Ge", "note": "HSE06's, DD-r²SCAN's, HISS's and r²SCAN's rest on an extended curve.", "HSE06": 0.06, "HISS": 0.06, "r²SCAN": 0.02}, {"member": "Bi_Ge–P_Ge", "note": "+1 is never the stable charge. Its own record has further notes. In Bi_Ge–P_Ge(0), P has left its site. HSE06's, DD-r²SCAN's, HISS's and r²SCAN's rest on an extended curve.", "HSE06": 0.07, "DD-r²SCAN": 0.02, "r²SCAN": 0.01}, {"member": "Bi_Ge–S_Ge", "note": "0 is never the stable charge. Its own record has further notes. In Bi_Ge–S_Ge(+1), S has left its site. In Bi_Ge–S_Ge(0), S has left its site. HSE06's, DD-r²SCAN's and HISS's rest on an extended curve.", "HSE06": 0.02, "DD-r²SCAN": 0.01, "HISS": 0.0}, {"member": "As_Ge–Bi_Ge", "note": "+1 is never the stable charge. Its own record has further notes. In As_Ge–Bi_Ge(0), As has left its site. HSE06's, DD-r²SCAN's, HISS's and r²SCAN's rest on an extended curve.", "HSE06": 0.0, "DD-r²SCAN": 0.0, "HISS": 0.01, "r²SCAN": 0.05}]}, {"quantity": "the classical barrier to capturing a hole, in eV, where the level is in the gap and the curves give one under 2.5", "methods_and_checks": ["DFT, in supercells of 120 to 224 sites, with the screened hybrid HSE06, r²SCAN with 1/ε∞ of exact exchange (DD-r²SCAN), the middle-range hybrid HISS and plain r²SCAN. Each has its own band edges and its own curves, along the line between the two charges' minima. A small v is a vacancy. These missed their lab check: half of 16 in HSE06 were 0.12 to 2.3 eV where the measured activation energy is under 0.09, so a high one doesn't show that the real capture is slow."], "members": [{"member": "Bi_Ge–C_Ge", "note": "HSE06's, DD-r²SCAN's and HISS's rest on an extended curve.", "HSE06": 0.01, "DD-r²SCAN": 0.0, "HISS": 0.0, "r²SCAN": 0.0}, {"member": "Bi_Ge–P_Ge", "note": "+1 is never the stable charge. Its own record has further notes. In Bi_Ge–P_Ge(0), P has left its site.", "DD-r²SCAN": 0.09, "HISS": 0.04}, {"member": "Bi_Ge–S_Ge", "note": "0 is never the stable charge. Its own record has further notes. In Bi_Ge–S_Ge(+1), S has left its site. In Bi_Ge–S_Ge(0), S has left its site. HSE06's, DD-r²SCAN's and HISS's rest on an extended curve.", "HSE06": 0.09, "DD-r²SCAN": 0.07}, {"member": "As_Ge–Bi_Ge", "note": "+1 is never the stable charge. Its own record has further notes. In As_Ge–Bi_Ge(0), As has left its site.", "HISS": 0.04}]}]}